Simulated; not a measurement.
{"step": "Al(CH3)2(Cp)* → Al(CH3)(Cp)* + CH3*", "abbreviations": {"Cp": "cyclopentadienyl, C5H5"}, "face": "D0₂₃-ZrAl₃(110)", "about": "Part of a network of reactions for the thermal atomic layer deposition of ZrAl3 on itself. The slab was cut from the crystal at rev-vdW-DF2's lattice (a = 4.007, c = 17.296 Å), and is 8.6 Å thick, with its lowest 57% of atoms held and Al outermost. In rev-vdW-DF2 it had the lowest surface energy of 26 endings of 5 low-index faces that aren't polar, each in its smallest cell, at chemical potentials midway between those of the film's equilibria with its two neighbouring solids. In rev-vdW-DF2's tests of this slab with Cl, CO and an adatom, a finer k-mesh than the energies' moved an energy of adsorption by up to 0.03 eV (1.9%), a wider cell (where the site was the same) by 0.01 eV (0.7%), and more held layers by 0.05 eV (3.6%), where the percentages are of those energies' mean size. The film is taken to be this form of the crystal, though it may grow in another, or be amorphous.", "method": "Plane-wave PAW DFT in our DFT code. rev-vdW-DF2 made the structures and vibrations, from starts that learned potentials proposed, and r²SCAN+rVV10, optB88-vdW and RPBE are single points on those structures. optB88-vdW is close kin to rev-vdW-DF2, so their agreement shows little, and RPBE has no dispersion, so it binds large fragments too weakly. A star marks what is adsorbed. Each fragment is alone in its cell on a clean face, where a film that grows is crowded and rough. Energies are electronic, with no zero-point energy unless they say so. The slab is Al66Zr18, with its lowest 48 atoms held, in a cell of 1.47 nm² by 25 Å, with a dipole correction. Its k-mesh is 2×2 shifted for structures and 3×3 shifted for energies, which are extrapolated from a Gaussian smearing of 0.2 eV. Each energy had a search for lower electronic states. rev-vdW-DF2's also tested for a magnet, and the other methods have spin only where it found one. Wavenumbers are with the slab held still, so by the reduced mass the stretch of a bond to one of its atoms is too low, by up to about half where that atom is much the lighter. Reactants and products are each at their lowest found, and apart, from runs that aren't among those timed here. Free molecules and solids were relaxed in rev-vdW-DF2 too, in cells and meshes of their own, and each method has one cutoff for them and the slab. Atoms count as bonded within 1.22 times the sum of their covalent radii plus 0.1 Å, and hollows of different stacking aren't told apart.", "search": "The learned potential PET-MAD began 18 scans and 40 guesses with the bonds half made, and refined the lowest, which it also tried at 24 other places. Another learned potential climbed from 32 copies of the lowest tops. DFT tried 1 of the lowest paths, and a lower one may exist. Moves between sites and conformers are taken to be faster than the step. One calculator jumped between all these structures, which is the likely cause of any warning on its trajectory's energy.", "known_errors": ["Against 15 barriers of small molecules on Ru, Rh, Ir and NiAl, derived from measurements (three are those of functionals that match molecular beams, one of them RPBE), the mean absolute error was 0.41 eV (46% of the mean size) in rev-vdW-DF2, 0.50 (55%) in r²SCAN+rVV10, 0.35 (39%) in optB88-vdW and 0.16 (18%) in RPBE. On average rev-vdW-DF2 put the 7 from the gas 0.56 eV (77%) too low, the 5 splittings on the surface 0.29 eV (31%) too low and the 3 recombinations 0.28 eV (22%) too high. In rev-vdW-DF2, 29 differences between them of over 0.2 eV (0.87 on average) were 58% off, and 86% had the right sign. So rev-vdW-DF2 missed our pass mark (0.2 eV and 25%, with differences under 50% off and 85% right in sign). RPBE met it. Trends between faces are barely tested. No measured case had a halogen, a precursor or a large ligand, or was on Mo or a silicide.", "In all 26 whole reactions that were checked against tabulated enthalpies (of metal halides, carbonyls and RuO₄), all four methods put the way from the gaseous precursor to the film too far uphill, by a mean 1.6 to 1.9 eV a molecule (47% to 57% of the mean size). Their spread doesn't show this error, and how it's shared among the steps is unknown.", "A random 162 steps were searched again on PET-MAD alone, about three times as hard and from another seed. In rev-vdW-DF2 its top was over 0.1 eV lower (about 14% of a typical barrier) in 24, and that much higher in 11. Only 10 of the lower ones were converged saddles that lead to the products, and those were at most 0.5 eV lower.", "As a test of the program alone, VASP made r²SCAN+rVV10 single points on the same structures for 1099 steps of smaller fragments without spin. Its barriers differed from our DFT code's by a mean 0.004 eV (0.6% of their mean size), and by at most 0.03."], "outcome": "The top is a saddle that was converged on DFT's forces, with a negative curvature along its mode. DFT relaxations from its two sides gave the structures before and after it. Those could stop at 0.05 eV/Å, so either may be a shelf and no true minimum.", "top_above_the_reactants_eV": {"rev-vdW-DF2": 0.0, "r²SCAN+rVV10": 0.02, "optB88-vdW": 0.0, "RPBE": 0.0, "range": "0.02 eV, of values near zero (0.02 eV without RPBE)"}, "top_above_the_free_molecule_eV": {"rev-vdW-DF2": -1.44, "r²SCAN+rVV10": -1.57, "optB88-vdW": -1.38, "RPBE": -0.12, "range": "1.45 eV, 129% of their mean size (0.19 eV without RPBE)", "signs": "agree"}, "reaction_energy_eV": {"rev-vdW-DF2": -0.05, "r²SCAN+rVV10": 0.04, "optB88-vdW": -0.08, "RPBE": -0.28, "range": "0.32 eV, 284% of their mean size (0.12 eV without RPBE)", "signs": "differ"}, "rates": {"about": "By transition-state theory, at kT/h over the highest in free energy of the top and the two sides, with no tunnelling, diffusion or count of equivalent paths. Where two fragments meet, a constant is per site, and is to be multiplied by both coverages. The adsorbate's atoms vibrate harmonically on a rigid slab, with imaginary modes and those under 50 cm⁻¹ raised to that, which understates the entropy of what is loosely bound.", "°C": [200, 300, 400], "forward": {"rev-vdW-DF2_zero_point_change_to_the_top_eV": -0.01, "rev-vdW-DF2_prefactor_over_the_top_at_300_°C_per_s": "2.3e+12", "log10_rate_constant_per_s": {"rev-vdW-DF2": [12.4, 12.4, 12.4], "r²SCAN+rVV10": [12.2, 12.3, 12.3], "optB88-vdW": [12.4, 12.4, 12.4], "RPBE": [12.4, 12.4, 12.4], "range": [0.2, 0.1, 0.1], "range_without_RPBE": [0.2, 0.1, 0.1]}}, "backward": {"rev-vdW-DF2_zero_point_change_to_the_top_eV": 0.01, "rev-vdW-DF2_prefactor_over_the_top_at_300_°C_per_s": "1.4e+11", "log10_rate_constant_per_s": {"rev-vdW-DF2": [10.5, 10.6, 10.7], "r²SCAN+rVV10": [11.4, 11.3, 11.3], "optB88-vdW": [10.2, 10.4, 10.5], "RPBE": [8.2, 8.7, 9.0], "range": [3.2, 2.6, 2.3], "range_without_RPBE": [1.2, 0.9, 0.8]}}, "from_the_gas": {"about": "Of an ideal gas that is trapped at every collision, and then either leaves or takes this step, on 15 sites a nm².", "collisions_per_site_and_s_at_10_Pa": [7300.0, 6600.0, 6100.0], "log10_chance_per_collision": {"rev-vdW-DF2": [0.0, 0.0, 0.0], "r²SCAN+rVV10": [0.0, 0.0, 0.0], "optB88-vdW": [0.0, 0.0, 0.0], "RPBE": [-5.8, -5.9, -6.0], "range": [5.8, 5.9, 6.0], "range_without_RPBE": [0.0, 0.0, 0.0]}}}, "in_rev-vdW-DF2": {"apart": {"Al(CH3)2(Cp)*": "Al to 2 Al and 1 Zr; C to 1 Al (×2)", "Al(CH3)(Cp)*": "Al to 2 Al and 1 Zr; C to 1 Al", "CH3*": "C to 1 Al"}, "along_the_path": {"before": {"eV_against_the_top_on_the_structures_mesh": 0.0, "parting_Al1–C2_Å": 2.2, "bonded": "Al to 2 Al and 1 Zr; C to 1 Al (×2)"}, "top": {"eV_against_the_top_on_the_structures_mesh": 0.0, "parting_Al1–C2_Å": 2.35, "bonded": "Al to 2 Al and 1 Zr; C to 1 Al (×2)"}, "after": {"eV_against_the_top_on_the_structures_mesh": -0.15, "parting_Al1–C2_Å": 3.4, "bonded": "Al to 3 Al and 1 Zr; C to 1 Al (×2)"}}, "at_the_top": {"bonds_to_the_slab_Å": {"Al1–Al(s)": [2.62, 2.63], "Al1–Zr(s)": [2.89], "C2–Al(s)": [2.15], "C6–Al(s)": [2.43]}, "own_bonds_Å": {"Al1–C2": 2.35, "Al1–C6": 2.11, "Al1–C12": 2.1, "C10–C12": 1.46, "C12–C14": 1.45, "C14–C16": 1.39, "C10–C18": 1.39, "C16–C18": 1.44}, "bader_charge_e": -1.17, "bader_charges_e": {"Al1": 1.18, "C2": -0.83, "C6": -0.8, "C10": -0.09, "C12": -0.47, "C14": -0.1, "C16": -0.18, "C18": -0.12}, "work_function_eV": {"clean": 4.21, "with_it": 3.75}, "d_band_centre_of_the_bonded_atoms_when_clean_eV": 1.24, "largest_move_of_a_slab_atom_Å": 0.12, "wavenumbers_cm-1": "36 64 75 89 109 128 148 157 169 181 194 214 248 273 367 392 436 509 544 576 619 633 655 735 757 769 816 826 864 883 972 991 1040 1058 1102 1173 1195 1231 1307 1370 1380 1388 1397 1403 1406 1464 2893 2908 2933 2962 2990 3009 3045 3101 3112 3118 3127", "structure_Å": "Al1 0.00 0.00 1.41; C2 2.20 0.18 2.23; H3 2.21 1.24 2.53; H4 1.76 -0.43 3.04; H5 3.25 -0.16 2.24; C6 -0.32 -1.87 2.33; H7 0.19 -2.85 2.23; H8 -0.01 -1.55 3.34; H9 -1.40 -2.09 2.36; C10 -2.20 0.95 2.83; H11 -2.70 0.02 3.08; C12 -0.77 1.19 2.96; H13 -0.17 0.73 3.76; C14 -0.57 2.58 2.60; H15 0.38 3.12 2.67; C16 -1.79 3.12 2.20; H17 -1.98 4.16 1.93; C18 -2.80 2.10 2.34; H19 -3.86 2.24 2.15; Zr(s) -0.24 0.33 -1.45; Al(s) 2.28 -0.13 0.11; Al(s) 0.25 -2.20 -0.01"}}, "notes": ["No barrier was sought between the gas and its adsorbed state."], "doubts": ["Some of these results are doubtful; see the notes after them."], "notes_on_the_results": {"doubts": ["On a rigid slab the saddle has no imaginary mode, so its lowest one is left out of the rates."]}, "run_times": ["a search for a fragment's poses with the learned potential PET-MAD (103 atoms): 996 s on 16 vCPUs (AMD EPYC).", "a search for a step's saddles with the learned potential PET-MAD (103 atoms): 1,591 s on 16 vCPUs (Intel Xeon).", "rev-vdW-DF2 search for a saddle and its ends in our DFT code, with the learned potential PET-MAD choosing the steps (103 atoms): 351 s on 16 vCPUs (AMD EPYC).", "rev-vdW-DF2 relaxation of a slab in our DFT code (84 atoms): 34 s on 16 vCPUs (Intel Xeon).", "rev-vdW-DF2 single point on a slab in our DFT code, with a search for lower electronic states, 3 runs (84 to 103 atoms): 63 to 407 s each on 16 vCPUs (AMD EPYC, Intel Xeon).", "r²SCAN+rVV10 single point on a slab in our DFT code, with a search for lower electronic states, 2 runs (84 to 103 atoms): 99 to 261 s each on 16 vCPUs (AMD EPYC, Intel Xeon).", "optB88-vdW single point on a slab in our DFT code, with a search for lower electronic states, 2 runs (84 to 103 atoms): 56 to 71 s each on 16 vCPUs (AMD EPYC, Intel Xeon).", "RPBE single point on a slab in our DFT code, with a search for lower electronic states, 2 runs (84 to 103 atoms): 31 to 65 s each on 16 vCPUs (AMD EPYC).", "searches for saddles and their ends with a learned potential, and not DFT (103 atoms): 33 s on one shared H100.", "rev-vdW-DF2 force constants of an adsorbate by finite differences in our DFT code, 4 runs (103 atoms): 353 to 1,372 s each on 16 vCPUs (AMD EPYC, Intel Xeon)."]}